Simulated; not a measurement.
{"property": "capture of carriers at a defect's level", "host": "hexagonal La₂O₃", "formula": "La2O3", "space_group": "P-3m1", "defect": "an interstitial O", "symbol": "O_i", "level": "(+1/0)", "series": ["Capture at the levels of O_i in hexagonal La₂O₃", "Capture at the (+1/0) level of O_i in hexagonal La₂O₃, alone and with a neighbouring defect", "Capture at the (+1/0) level of interstitials in hexagonal La₂O₃", "Capture at the (+1/0) level of interstitial O, in several hosts"], "method": "Every value is calculated by DFT, and not measured, in our plane-wave PAW DFT code. Each is under its method's name: the screened hybrid HSE06; DD-r²SCAN, which is r²SCAN with a share of 1/ε∞ = 0.225 of unscreened exact exchange; the middle-range hybrid HISS; or plain r²SCAN, whose gap is too narrow. The cell has 120 sites, on r²SCAN's lattice, with one mean-value k-point and smooth cutoffs centred on 510 eV (HSE06 and HISS) and 540 eV (DD-r²SCAN and r²SCAN). Each charge's start came from a search of many sites, shapes and spins in r²SCAN and HSE06, on an earlier build. HSE06 relaxed those starts. To find two states that a downhill path joins, one charge's structure is then given the other charge and relaxed. Each method relaxed both states at those spins, and followed each along the line through the minima, with closed shells kept unpolarised. Lower electronic states were searched for at both minima's structures, and not at the other points. The points take a looser SCF tolerance than the default, which moved a test's energy by under 0.2 meV. Where the carrier leaves its orbital on the defect, the difference of the two curves is extended as a straight line. Levels have Kumagai and Oba's correction (Phys. Rev. B 89, 195205), and count from that method's own band edges. The ions beyond the cell are added, as a second vibration that a point charge displaces, to the relaxation energies, Huang–Rhys factors, light, barriers and cross-sections. Cross-sections follow Alkauskas, Yan and Van de Walle (Phys. Rev. B 90, 075202), on each method's anharmonic curves. All take HSE06's electron–phonon coupling with the bands within 26 meV of the edge, uncorrected for the cell's charge, and a point charge's Sommerfeld factor at HSE06's harmonic mean mass. That analysis is by our own code. There is no spin–orbit coupling, dispersion term, vibrational entropy or narrowing of the gap by vibrations.", "lab_check": {"result": "This kind missed most of the marks that were set before it was compared with measurements. Only its levels passed. The figures are HSE06's, mostly for Si, Ge and GaN, and no gate oxide or silicon nitride was checked.", "levels": "Passed in HSE06 and DD-r²SCAN, and missed in the other two. 55 of 57 were found, and missed by 0.13 eV on average (10% of the gap), and by up to 0.67. DD-r²SCAN's missed by 0.13, HISS's by 0.18 and r²SCAN's by 0.28. Differences within a host missed by 0.14 eV, which is 90% of their mean size, though those over 0.2 eV had the right sign in 93% of pairs. The only three in oxides (Ga₂O₃ and ZnO) were all about 0.4 eV too shallow (34 to 71% of their depth). HSE06's gaps of GaN and AlN are 8% too narrow, and the other hybrids' 5 to 16% too wide. Oxides' gaps may be further off.", "relaxation_energies": "Missed. 20 were too large by 0.17 eV on average (53% of the measured mean), as an offset and not a factor, and the other hybrids' were larger still. In GaN about 0.07 eV of that comes from how the measured ones are defined. Changes within a host were good to 28%, and those over 0.1 eV had the right sign in 96% of pairs. Ten phonon energies were 37% too low, largely as they leave out the ions beyond the cell.", "light": "Missed. All 16 energies were too low, by 0.45 eV on average (17%; DD-r²SCAN's missed by 12% and HISS's by 11%) and by up to 1.3 in ZnO, though changes over 0.2 eV within a host all had the right sign. Ten widths in GaN were within 11% on average, but their order was unreliable.", "cross_sections": "Missed badly. 30 of 44 got a value. The 16 that release under three times their relaxation energy were off by a median factor of 10, and by up to 10⁵. The other 14 were off by a median factor of about 6,000, and by up to 10¹⁰ or more, nearly all too low, as were all 7 at attractive centres.", "barriers": "Missed. The cross-sections' own had a value for only 11, which missed by 0.02 eV on average, or as much as their size. Of the 16 classical barriers on the curves, 8 were under 0.1 eV, and the rest were 0.12 to 2.3 eV. So a high barrier or a small cross-section here doesn't show that the real capture is slow."}, "known_error": "A random sample, of 69 levels of 25 defects, was repeated in HSE06 in a cell about twice as large, at one k-point. In gaps over 2 eV the levels moved by 0.3% of the gap on average, the relaxation energies by 1.5% of their mean and the barriers by 5% of theirs. In narrower gaps those were 1.3%, 7% and 27%, the last mostly in a few cases. Cross-sections typically moved under twofold, but at worst by over 10⁵ (in Ge). By the later, fuller set of those repeats, about one in nine distances between the minima, and one in seven Huang–Rhys factors, moved by 10% or more. Searching 26 crossings in all coordinates changed their barriers by about 20% of their mean, and lowered 5 by over 0.1 eV. In a small cell, VASP's HSE06 repeated 172 sums of the two relaxation energies to 0.3% of their mean in the wider gaps, and to 0.5% in the narrower. In one more it ended in another electronic state, and was 55% higher. A barrier that rests on an extended curve is rough. Searching 61 defects again, with three times the random moves, found a lower state at 7 of their 183 stable charges (4%).", "definitions": "Q is the mass-weighted distance along the straight line from the higher charge's minimum (x = 0) to the lower's (x = 1). A charge's relaxation energy is its energy at the other's structure above its own minimum. Its phonon energy is from the cell's curvature along Q about that minimum, and its Huang–Rhys factor counts the phonons in its relaxation. A barrier on the curves is the least classical energy at which the two states meet, with the carrier at its band's edge. Tunnelling or a crossing off the line can make a real activation energy far lower, and a repulsive centre's field adds to it. Marcus's is (released − λ)²/4λ, for the mean relaxation energy λ, where the two are within twofold. A capture is inverted if it releases more than the final charge's relaxation energy. Light's energies are vertical ones, between the level and that band's edge. They're given where they lie in the gap and both charges keep the carrier on the defect, and don't show that it glows. A width is at half height, for a Gaussian. It takes one vibration along the line for all those in the cell, and so is narrower than they would give wherever soft and stiff ones both take part. A cross-section is for direct capture by many phonons alone, into one final structure, and is the coefficient over √(3kT/m), with the density-of-states mass. It leaves out capture through excited or hydrogen-like states, other vibrations, Auger capture and light, so a real one can be far larger. The carrier is taken to be in its band, though many oxides trap holes by themselves. A host's atom between the sites, with an empty site beside it, has sometimes just swung aside by about 1 Å, with its bonds whole. A small v is a vacancy.", "notes_with_values_in_HSE06_unless_they_name_another_method": ["In this host HSE06 traps a hole with no defect, about 0.29 eV from its band's edge. So a defect binds one only by as much as its level is deeper than that.", "Some of these results are doubtful; see the notes after them."], "band_gap_eV": {"HSE06": 5.24, "DD-r²SCAN": 6.03, "HISS": 5.89, "r²SCAN": 4.23}, "level_above_valence_band_eV": {"HSE06": 0.52, "DD-r²SCAN": 0.93, "HISS": 0.93, "r²SCAN": -0.03}, "distance_between_the_minima_u½Å": {"HSE06": 3.69, "DD-r²SCAN": 3.71, "HISS": 3.57, "r²SCAN": 2.83}, "longest_move_of_an_atom_Å": {"HSE06": 0.17, "DD-r²SCAN": 0.18, "HISS": 0.16, "r²SCAN": 0.16}, "part_of_each_relaxation_energy_from_ions_beyond_the_cell_eV": 0.31, "states": [{"charge": 1, "net_spin_μB": 1, "structure_in_HSE06": "One O lies 0.65 Å from a 6-fold site of O, with 1 O at 1.30 Å and 3 La at 2.56 to 2.60 Å.", "relaxation_is_a_rough_one_from_an_extended_curve_in": "HSE06, DD-r²SCAN and r²SCAN", "relaxation_energy_eV": {"HSE06": 0.99, "DD-r²SCAN": 1.13, "HISS": 1.23, "r²SCAN": 0.59}, "phonon_energy_meV": {"HSE06": 22, "DD-r²SCAN": 22, "HISS": 25, "r²SCAN": 13}, "Huang_Rhys_factor": {"HSE06": 36.0, "DD-r²SCAN": 42.0, "HISS": 41.0, "r²SCAN": 27.0}}, {"charge": 0, "net_spin_μB": 0, "structure_in_HSE06": "One O lies 0.71 Å from a 6-fold site of O, with 1 O at 1.43 Å and 4 La at 2.46 to 3.15 Å.", "relaxation_energy_eV": {"HSE06": 1.28, "DD-r²SCAN": 1.36, "HISS": 1.42, "r²SCAN": 0.77}, "phonon_energy_meV": {"HSE06": 26, "DD-r²SCAN": 27, "HISS": 28, "r²SCAN": 24}, "Huang_Rhys_factor": {"HSE06": 43.0, "DD-r²SCAN": 44.0, "HISS": 45.0, "r²SCAN": 24.0}}], "electron_capture": {"reaction": "O_i(+1) + e⁻ → O_i(0)", "centre": "attractive", "energy_released_eV": {"HSE06": 4.72, "DD-r²SCAN": 5.11, "HISS": 4.96, "r²SCAN": 4.25}, "barrier_rests_on_an_extended_curve_in": "HSE06, DD-r²SCAN, HISS and r²SCAN", "barrier_on_the_curves_eV": {"HSE06": "over 2.5", "DD-r²SCAN": "over 2.5", "r²SCAN": "over 2.5"}, "Marcus's_barrier_eV": {"HSE06": "over 2.5", "DD-r²SCAN": "over 2.5", "HISS": 2.5, "r²SCAN": "over 2.5"}, "emitted_light_eV": {"HSE06": 3.43, "DD-r²SCAN": 3.75, "HISS": 3.54, "r²SCAN": 3.48}, "its_width_at_0_K_eV": {"HSE06": 0.49, "DD-r²SCAN": 0.5, "HISS": 0.52, "r²SCAN": 0.43}, "doubts_on_the_cross_section": "In HSE06 the capture releases over three times its relaxation energy, where one vibration gives far too little, and other routes usually take over. An attractive centre often captures much faster through its hydrogen-like states.", "direct_multiphonon_cross_section_at_300_K_cm²": {"HSE06": "under 1e-24", "DD-r²SCAN": "under 1e-24", "HISS": "under 1e-24", "r²SCAN": "under 1e-24"}, "in_HSE06": {"coupling_eV_per_u½Å": 0.019, "coupling_taken_at": "O_i(+1)", "Sommerfeld_factor_at_300_K": 6.4}}, "hole_capture": {"reaction": "O_i(0) + h⁺ → O_i(+1)", "centre": "neutral", "energy_released_eV": {"HSE06": 0.52, "DD-r²SCAN": 0.93, "HISS": 0.93, "r²SCAN": -0.03}, "barrier_rests_on_an_extended_curve_in": "HSE06, DD-r²SCAN, HISS and r²SCAN", "barrier_on_the_curves_eV": {"HSE06": 0.07, "DD-r²SCAN": 0.01, "HISS": 0.03}, "Marcus's_barrier_eV": {"HSE06": 0.08, "DD-r²SCAN": 0.02, "HISS": 0.03, "r²SCAN": 0.18}, "absorbed_light_that_frees_the_carrier_eV": {"HSE06": 1.81, "DD-r²SCAN": 2.28, "HISS": 2.35, "r²SCAN": 0.74}, "doubts_on_the_cross_section": "The coupling along the line is very weak, as it is where symmetry forbids it, so other vibrations, or a band just past the edge, may carry the capture.", "direct_multiphonon_cross_section_at_300_K_cm²": {"HSE06": 7.2e-19, "DD-r²SCAN": 7e-18, "HISS": 2.5e-18, "r²SCAN": 7.1e-21}, "its_range_among_the_hybrids_in_decades": 1.0, "in_HSE06": {"coupling_eV_per_u½Å": 0.0004, "coupling_taken_at": "O_i(+1)", "Sommerfeld_factor_at_300_K": 1.0, "coefficient_at_300_K_cm³_per_s": 5.5e-12, "cross_section_cm²": {"150 K": 3.6e-19, "450 K": 9.8e-19}, "its_activation_energy_near_300_K_eV": 0.02}}, "agreement_between_methods": {"the_level_lies": {"in the gap's lower half": "HSE06, DD-r²SCAN and HISS", "outside the gap": "r²SCAN"}, "the_lower_barrier_on_the_curves_is": {"the hole's": "HSE06, DD-r²SCAN, HISS and r²SCAN"}, "the_electron's_capture_is": {"inverted": "HSE06, DD-r²SCAN, HISS and r²SCAN"}, "the_hole's_capture_is": {"not inverted": "HSE06, DD-r²SCAN, HISS and r²SCAN"}, "range_of_λ_among_the_hybrids_as_percent_of_its_mean": 15}, "atoms_in_HSE06": {"orbital_that_takes_the_carrier": "By Löwdin's projections at x = 0.5 and one k-point, which can make like atoms differ, it has 34% on O1 (mostly p) and 34% on O2 (mostly p), and 3% on the half of the atoms that is furthest from the defect.", "bonds_and_near_distances_that_change_most_Å_from_+1_to_0": ["La1–O2 3.352 → 3.145", "O1–La6 3.351 → 3.146", "La4–O2 2.596 → 2.459", "O1–La3 2.596 → 2.459", "La5–O2 2.585 → 2.458", "La2–O1 2.585 → 2.458"], "columns": "atom | place at x = 0, in Å from the defect's middle | move to x = 1, in Å | moments at x = 0 and 1, in μB | Bader charges likewise", "nearest_atoms": ["O1 | 0.00 0.00 0.00 | 0.00 -0.02 0.17 | 0.41 0.00 | -0.46 -0.77", "O2 | -1.05 -0.66 -0.40 | 0.00 0.02 -0.17 | 0.41 0.00 | -0.46 -0.77", "La1 | 1.57 0.88 -1.82 | -0.10 -0.06 0.07 | 0.02 0.00 | 2.14 2.15", "La2 | -0.52 2.09 1.43 | 0.03 -0.05 -0.01 | 0.00 0.00 | 2.14 2.14", "La3 | 1.56 -1.52 1.41 | -0.03 0.04 0.00 | 0.01 0.00 | 2.14 2.14", "O3 | 1.43 0.80 2.02 | 0.08 0.04 0.06 | 0.03 0.00 | -1.38 -1.38", "O4 | -0.53 1.87 -2.38 | -0.01 0.04 0.00 | 0.00 0.00 | -1.40 -1.40", "O5 | 1.37 -1.43 -2.37 | 0.03 -0.04 0.00 | 0.00 0.00 | -1.40 -1.40", "O6 | -2.42 0.77 1.97 | -0.03 0.04 0.00 | 0.00 0.00 | -1.40 -1.40", "O7 | -0.53 -2.53 1.97 | 0.01 -0.04 0.00 | 0.00 0.00 | -1.40 -1.40", "La4 | -2.61 0.87 -1.81 | 0.03 -0.04 0.00 | 0.01 0.00 | 2.14 2.14", "La5 | -0.53 -2.75 -1.83 | -0.03 0.05 0.01 | 0.00 0.00 | 2.14 2.14", "La6 | -2.62 -1.54 1.42 | 0.10 0.06 -0.07 | 0.02 0.00 | 2.14 2.15", "O8 | 1.43 3.08 -0.20 | 0.00 0.03 0.03 | 0.00 0.00 | -1.47 -1.47"]}, "curves_in_HSE06": {"columns": "x | Q in u½Å | the cell's energy in eV above its own minimum, of O_i(+1) | of O_i(0). Brackets mark a point that the curve leaves out, as one charge's electrons are changing their state there or before it, and a dash one that wasn't obtained.", "points": ["-2.06 | -7.59 | 2.639 | (6.187)", "-1.48 | -5.45 | 1.388 | 4.481", "-0.92 | -3.39 | 0.572 | 3.021", "-0.42 | -1.56 | 0.131 | 1.840", "0.00 | 0.00 | 0.000 | 0.976", "0.25 | 0.92 | 0.048 | 0.568", "0.50 | 1.85 | 0.191 | 0.260", "0.75 | 2.77 | 0.402 | 0.066", "1.00 | 3.69 | (0.557) | 0.000", "1.36 | 5.04 | (0.702) | 0.145", "1.74 | 6.42 | (1.133) | 0.600", "2.13 | 7.87 | – | 1.391", "2.56 | 9.43 | – | 2.577"]}, "host_crystal": {"primitive_cell_Å": ["3.9352 0.0000 0.0000", "-1.9676 3.4080 0.0000", "0.0000 0.0000 6.1270"], "supercell_matrix": [[2, 4, 0], [2, -2, 0], [-1, -2, -2]], "nearest_image_Å": 13.6, "means_over_directions_in_r²SCAN": {"optical_permittivity": 4.45, "static_permittivity": 26.2, "mean_longitudinal_optical_phonon_meV": 64}, "masses_of_one_band_and_valley_in_HSE06": {"electron": {"density_of_states": 1.0, "harmonic_mean": 1.0}, "hole": {"density_of_states": 2.3, "harmonic_mean": 1.9}}}, "notes_on_the_results": {"notes_with_values_in_HSE06_unless_they_name_another_method": ["O_i(+1) is never the lowest charge (a negative U), by at least 0.28 eV: +2 and 0 are equal at 0.80 eV from the valence band's edge.", "In HISS the carrier changes its orbital on the defect between the minima. The curves keep to one orbital, so barriers beyond that change are less sure.", "In r²SCAN the level lies outside the gap, so one of the two charges would give up its carrier to a band.", "With no defect, this host traps two holes in HSE06 as an O–O bond, and this level is little deeper than that, if at all. "]}, "run_times": ["HSE06 relaxation and search for lower electronic states in our DFT code, 3 runs (121 atoms): 24 to 33 s each on one H100.", "HSE06 in our DFT code: both charges' relaxations, the points of both curves, and the searches for lower electronic states (121 atoms): 219 s on one H100.", "HSE06 relaxation of the perfect supercell, and band edges in the primitive cell, in our DFT code (120 atoms): 19 s on one H200.", "HSE06 electron–phonon couplings with the band edges in our DFT code (121 atoms): 158 s on one H100.", "DD-r²SCAN in our DFT code: both charges' relaxations, the points of both curves, and the searches for lower electronic states (121 atoms): 288 s on one H100.", "DD-r²SCAN relaxation of the perfect supercell, and band edges in the primitive cell, in our DFT code (120 atoms): 19 s on one H200.", "HISS in our DFT code: both charges' relaxations, the points of both curves, and the searches for lower electronic states (121 atoms): 256 s on one H100.", "HISS relaxation of the perfect supercell, and band edges in the primitive cell, in our DFT code (120 atoms): 31 s on one H200.", "r²SCAN in our DFT code: both charges' relaxations, the points of both curves, and the searches for lower electronic states (121 atoms): 1,006 s on 32 vCPUs (AMD EPYC 9755).", "r²SCAN relaxation of the perfect supercell, and band edges in the primitive cell, in our DFT code (120 atoms): 18 s on 32 vCPUs (AMD EPYC)."]}